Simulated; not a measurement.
{"formula": "EuZn2P2", "space_group": "P-3m1", "property": "magnetic moments under pressure", "method": {"name": "r²SCAN, from cells of slightly less and more volume with the shape and atoms relaxed, at 0 K", "program": "dft", "known_error": "In our tests of r²SCAN on three strongly magnetic metals, the net moment's fall with pressure was within 12% of the measured one in two of them, but three times too small in YFe₂, and in 29 crystals whose d ln m/d ln V was 1 or more, another meta-GGA found no magnetic order in half, and typically differed by a factor of two in the rest."}, "notes": ["The remaining notes are on the crystal's structure and ground state.", "r²SCAN can make the volume of a compound of divalent Eu 5% too small.", "r²SCAN can choose the wrong magnetic order in a metal."], "caution": "The crystal's structure or ground state is in some doubt; see the notes after the results.", "values": {"log_moment_slope_with_log_volume": 0.0, "hydrostatic_bulk_modulus_GPa": 71.8}, "structure": {"cell": {"a": 4.059, "c": 6.89}, "sites": [["Eu", "1a", 0, 0, 0], ["Zn", "2d", "1/3", "2/3", 0.3666], ["P", "2d", "1/3", "2/3", 0.7306]], "relaxed_in": "r²SCAN", "starting_structure": "a calculated one from the Materials Project"}, "ground_state": {"method": "r²SCAN", "program": "dft", "energy_above_hull_meV_per_atom": 0, "magnetic_order": "ferromagnetic", "kind_of_order_is_decided_in_this_method": false}, "notes_on_the_results": {"notes": ["With 2% less and more volume (steps of 0.02 in ln V), and the shape and atoms relaxed, in the same magnetic order, the pressure changes by +1.50 and −1.38 GPa, which is a bulk modulus of 71.8 GPa. Each 1% of volume changes a by 0.31% and c by 0.37%.", "The integral of the spin density's size, which is 1.43 μB per atom, changes by 0.00% when squeezed and by 0.00% when stretched, so d ln m/d ln V is 0.00. The net moment doesn't change.", "The remaining notes are on the crystal's structure and ground state.", "The magnetic order is undecided, since the lowest states are too close to rank with confidence.", "r²SCAN puts europium's filled 4f states too high, which often closes a gap, and then makes its magnetic order unreliable. In that functional the crystal's electrons nearly fill whole bands, so the real one may well be a semiconductor."]}, "run_times": {"this_property": ["r²SCAN relaxation in a fixed cell, 5 runs (5 atoms, 1,029 k-points, spin-polarised): from 10 s (1 step) to 17 s (3 steps) on 16 vCPUs (AMD EPYC), summing to 69 s."]}}